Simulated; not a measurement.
{"formula": "Be4B", "space_group": "P4/nmm", "property": "relaxed structure and ground state", "method": {"name": "PBE+D3", "program": "dft", "in_general": "The crystal is relaxed with density functional theory in a plane-wave PAW code, using PBE+D3, with spin. That is PBE, a GGA functional, with the D3(BJ) correction for dispersion forces. DFT starts from a learned potential's guess (PET-MAD or PET-OMat) where that lies near the starting structure, and from the starting structure too where the guess goes far. A few collinear magnetic orders are tried wherever a moment survives, and the relaxation keeps the starting symmetry unless such an order lowers it. All this is at 0 K, for perfectly ordered crystals, without zero-point energy, spin–orbit coupling or a Hubbard U."}, "values": {"volume_Å3_per_atom": 7.47, "density_g_per_cm3": 2.08, "formation_energy_eV_per_atom": -0.009, "band_gap_eV": 0.0, "magnetic_order": "none"}, "structure": {"origin_choice": 2, "cell": {"a": 3.294, "c": 6.888}, "sites": [["Be", "2a", 0.75, 0.25, 0], ["Be", "2c", 0.25, 0.25, 0.4817], ["Be", "4f", 0.75, 0.25, 0.3054], ["B", "2c", 0.25, 0.25, 0.1689]], "relaxed_in": "PBE+D3", "starting_structure": "a measured one from the Crystallography Open Database", "before_relaxation": {"space_group": "P4/nmm", "origin_choice": 2, "cell": {"a": 3.369, "c": 7.05}, "sites": [["Be", "2a", 0.75, 0.25, 0], ["Be", "2c", 0.25, 0.25, 0.481], ["Be", "4f", 0.75, 0.25, 0.304], ["B", "2c", 0.25, 0.25, 0.169]]}}, "measured": ["Measured at an unlisted temperature: a = 3.369 Å and c = 7.050 Å (Becher and Schäfer, Zeitschrift für anorganische und allgemeine Chemie, 1962; COD 1511458). The relaxed volume is 6.6% smaller. In the measured cell, the relaxed fractional coordinates put every atom within 0.01 Å of its measured place."], "notes_on_the_results": {"notes": ["Relaxed Be₄B: space group P4/nmm, 10 atoms in the primitive cell, 7.47 Å³ per atom, 2.08 g/cm³", "Neighbours: Be1 has 4 B at 2.02 Å and 6 Be (2 at 2.10 and 4 at 2.33 Å) [BeB₄ tetrahedron]. Be2 has 12 Be (4 at 2.05, 4 at 2.21 and 4 at 2.34 Å) and 1 B at 2.15 Å. Be3 has 2 B at 1.90 Å and 9 Be at 2.05 to 2.33 Å. B has 9 Be (4 at 1.90, 4 at 2.02 and 1 at 2.15 Å).", "Formation energy: −0.009 eV per atom, from hcp Be (space group P6_3/mmc) and α-rhombohedral B (space group R-3m).", "Magnetism: no moments survive from a start with parallel spins.", "Band gap (PBE+D3): none, so it is a metal. The density of states at the Fermi level, averaged over about 0.1 eV, is 0.09 per eV per atom."]}, "run_times": {"this_calculation": ["PBE+D3 single point, 4 runs (10 atoms): from 4 s (432 k-points, light settings) to 9 s (1,152 k-points) on 4 vCPUs (Intel Xeon), summing to 24 s.", "PBE+D3 relaxation (10 atoms, 486 k-points, 7 steps): 12 s on 4 vCPUs (Intel Xeon).", "PBE+D3 relaxation (10 atoms, 1,152 k-points, 6 steps): 5 s on 16 vCPUs (AMD EPYC).", "PBE+D3 single point with band energies (10 atoms, 576 k-points, bands at 270 k-points): 8 s on 4 vCPUs (Intel Xeon).", "s-dftd3, D3 dispersion energies at several volumes (10 atoms): 1 s on 4 vCPUs (AMD EPYC).", "Together these used 4.3 vCPU-minutes."]}}